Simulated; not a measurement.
{"material": "Pm-3m MgPd(100) on P4/mbm Hf₃Si₂(100)", "family": "joints between two conductors", "design": {"substrate": "Hf3Si2", "film": "MgPd", "fit": 1}, "method": "One abrupt interface between two stoichiometric slabs in vacuum, at 0 K, with the film strained to the substrate. Indices are on the axes of each space group's standard setting. Each crystal was relaxed beforehand in r²SCAN+rVV10 in VASP. The learned potential PET-MAD ranked its faces and endings, and with D3 chose the arrangement, and but for magnetic metals and some other magnets set the film's thinning and inner displacements and each slab's far face, which DFT holds as they are. r²SCAN+rVV10 in our DFT code (PAW, 480 eV, dipole correction) relaxed up to 6 Å on each side of the interface, and the same atoms of each slab alone, for up to three pairs of endings. The values are those of the pair with the highest work of separation less the cost of its two cuts, which is the potential's less what the bare slabs gain in DFT.", "check_against_measurements": {"summary": "The works were compared with published values for 30 pairs. The 6 pairs of solid elements, whose values rest on estimated surface energies, were 0.27 J/m² off (root mean square), but the 24 of a metal on a carbide, nitride or boride, mostly measured as liquid drops and then raised by 28% (the median by which the solid metals' calculated surface energies exceed their liquids' measured surface tensions), were 1.3 J/m² too high on average, and their differences hardly beat predicting none (1.15 against 1.26 J/m²). The work functions of 41 faces, nearly all of elements, were 0.31 eV off, and 0.11 eV too low on average. Works between other compounds, and the distance, are unchecked. About a fifth of the library was added after this comparison: most of its magnets, ordered alloys and semimetals, every crystal of over 24 atoms, and those with Pr, Nd or a noble gas.", "properties": {"work of separation": {"bar": "missed, with an error in a change of 1.18 J/m², against a bar of 0.45 and 1.44 for predicting no change", "least_change_taken_as_resolved": "1.45 J/m²"}, "contact potential": {"bar": "missed, with an error in a change of 0.41 eV, against a bar of 0.30 and 0.82 for predicting no change", "least_change_taken_as_resolved": "0.45 eV"}}}, "warnings": ["Nothing tests how far the two crystals would react in time, or whether this interface could be grown. Other faces, endings or oxygen contents can give very different values."], "caution": "Some of these results are doubtful; see the notes after them.", "substrate": {"formula": "Hf3Si2", "space_group": "P4/mbm", "lattice_lengths_A": [6.986, 6.986, 3.644], "face": "(100)", "cells_in_the_ending": 1, "outer_planes_before_relaxing": "Hf, Si at 0.9 Å, Hf at 1.2 Å, Hf at 2.3 Å", "on_the_relaxed_bare_face": "each element's outermost atom lies at a depth of 0.0 Å for Hf and 0.8 Å for Si", "bare_work_function_eV": 3.4}, "film": {"formula": "MgPd", "space_group": "Pm-3m", "lattice_lengths_A": [3.142, 3.142, 3.142], "face": "(100)", "cells_in_the_ending": 1, "outer_planes_before_relaxing": "Pd, Mg at 1.6 Å", "on_the_relaxed_bare_face": "each element's outermost atom lies at a depth of 0.0 Å for Pd and 1.4 Å for Mg", "note": "The lattice lengths are the unstrained crystal's, and the bare levels the strained film's.", "bare_work_function_eV": 4.5}, "fit": "5 cells of MgPd(100) on 2 of Hf₃Si₂(100), with [02-1] along [010], in 50.9 Å² and 80 atoms; the film is strained by +3.7% and −0.6% in the plane and −2.0% along its normal", "values": {"work_of_separation_J_per_m2": 4.26, "shortest_distance_across_A": 2.41, "contact_potential_eV": 1.1}, "standard_errors": {}, "definitions": {"work_of_separation_J_per_m2": "The energy to part the interface into two relaxed slabs, with the film still strained.", "shortest_distance_across_A": "The shortest distance between an atom of the substrate and one of the film.", "contact_potential_eV": "The film's work function less the substrate's, on the bare faces that join."}, "search": ["the learned potential PET-MAD, with D3's dispersion, relaxed 48 placings of 6 pairs of endings, and has a work of separation of 4.31 J/m² for this one", "Hf₃Si₂ ends, before relaxing and in one cell of its face, in Hf, Si at 0.9 Å, Hf at 1.2 Å, Hf at 2.3 Å", "MgPd ends, before relaxing and in one cell of its face, in Pd, Mg at 1.6 Å"], "other_endings": ["in the same DFT with Hf₃Si₂ ending in Hf, Si at 0.3 Å, Hf at 1.2 Å, Si at 2.1 Å, which ranks 0.27 J/m² behind: contact potential +0.57 eV and work of separation 4.13 J/m², with a bare work function of 3.93 eV for Hf₃Si₂ and Pd–Si nearest across (its joined cell's furthest atom, of Pd, moved 1.39 Å; less sure, for a rearranged joined cell)", "in the same DFT with Hf₃Si₂ ending in Si, Hf at 0.3 Å, Hf at 1.4 Å, Si at 1.8 Å, which ranks 0.37 J/m² behind: contact potential +0.35 eV and work of separation 3.89 J/m², with a bare work function of 4.15 eV for Hf₃Si₂ and Pd–Si nearest across (its joined cell's furthest atom, of Pd, moved 1.48 Å; less sure, for a rearranged joined cell)"], "bonding": "shortest distance across 2.41 Å (Pd–Si, the film's atom first); contacts within 1.17 times their covalent radii and 0.7 Å of both atoms' shortest: Pd–Si 11.8 per nm² at 2.41–2.70 Å, Pd–Hf 29.5 per nm² at 2.53–3.18 Å, Mg–Hf 3.9 per nm² at 3.03–3.17 Å", "structure": {"cell_A": [[0.0, 6.986, 0.0], [-7.289, 0.0, 0.0], [0.0, 0.0, 38.4]], "symbols": "Si Hf Hf Si Hf Si Hf Hf Si Hf Si Hf Hf Si Hf Si Hf Hf Si Hf Si Hf Hf Si Hf Si Hf Hf Si Hf Si Hf Hf Si Hf Si Hf Hf Si Hf Mg Pd Mg Pd Mg Pd Mg Pd Mg Pd Mg Pd Mg Pd Mg Pd Mg Pd Mg Pd Mg Pd Mg Pd Mg Pd Mg Pd Mg Pd Mg Pd Mg Pd Mg Pd Mg Pd Mg Pd", "substrate_atoms": 40, "positions_from_the_learned_potential_A": [[-3.64, 2.73, 6.67], [-1.82, 4.6, 7.07], [-1.82, 1.24, 7.99], [-3.64, 6.12, 8.32], [-3.65, 3.49, 9.27], [-3.64, 0.86, 10.06], [-1.82, 5.78, 10.43], [-1.82, 2.26, 11.51], [-3.64, 4.36, 11.84], [-3.64, 0.0, 12.71], [-3.64, 2.63, 13.57], [-1.82, 4.7, 13.92], [-1.82, 1.22, 14.99], [-3.65, 6.12, 15.31], [-3.67, 3.48, 16.2], [-3.67, 0.86, 17.05], [-1.83, 5.76, 17.34], [-1.81, 2.32, 18.39], [-3.63, 4.27, 18.81], [-3.6, 6.96, 19.62], [-7.29, 2.73, 6.67], [-5.47, 4.6, 7.07], [-5.47, 1.24, 7.99], [-0.0, 6.12, 8.32], [-0.0, 3.49, 9.27], [-7.29, 0.86, 10.06], [-5.47, 5.78, 10.43], [-5.47, 2.26, 11.51], [0.0, 4.36, 11.84], [0.0, 0.0, 12.71], [0.0, 2.63, 13.57], [-5.47, 4.7, 13.92], [-5.47, 1.21, 14.97], [-7.28, 6.12, 15.32], [-7.26, 3.49, 16.21], [-7.26, 0.86, 17.06], [-5.47, 5.77, 17.37], [-5.48, 2.28, 18.59], [-7.27, 4.33, 18.83], [-0.16, 6.98, 19.65], [-6.79, 5.33, 31.73], [-4.6, 4.63, 30.3], [-6.78, 5.33, 28.72], [-4.6, 4.63, 27.19], [-6.78, 5.34, 25.63], [-4.59, 4.64, 24.21], [-6.92, 5.37, 22.48], [-5.39, 4.89, 20.33], [-3.87, 6.73, 31.73], [-1.68, 6.03, 30.3], [-3.87, 6.72, 28.72], [-1.68, 6.03, 27.19], [-3.88, 6.75, 25.66], [-1.67, 6.01, 24.18], [-3.76, 6.56, 22.63], [-1.87, 4.98, 20.32], [-5.33, 2.53, 31.73], [-3.14, 1.83, 30.3], [-5.33, 2.53, 28.72], [-3.14, 1.83, 27.19], [-5.33, 2.52, 25.65], [-3.22, 1.83, 24.07], [-5.31, 2.84, 22.49], [-3.27, 2.33, 20.78], [-2.42, 3.93, 31.73], [-0.23, 3.23, 30.3], [-2.41, 3.93, 28.72], [-0.23, 3.23, 27.19], [-2.4, 3.9, 25.66], [-0.17, 3.22, 24.1], [-2.32, 3.9, 22.67], [-0.18, 2.76, 20.77], [-0.96, 1.14, 31.73], [-6.06, 0.44, 30.3], [-0.95, 1.13, 28.72], [-6.06, 0.44, 27.19], [-0.96, 1.15, 25.62], [-6.05, 0.47, 24.09], [-1.1, 1.07, 22.51], [-5.66, 0.65, 21.31]], "relaxed_positions_A": [[-3.64, 2.73, 6.67], [-1.82, 4.6, 7.07], [-1.82, 1.24, 7.99], [-3.64, 6.12, 8.32], [-3.65, 3.49, 9.27], [-3.64, 0.86, 10.06], [-1.82, 5.78, 10.43], [-1.82, 2.26, 11.51], [-3.64, 4.36, 11.84], [-3.64, 0.0, 12.71], [-3.64, 2.63, 13.57], [-1.82, 4.7, 13.92], [-1.82, 1.22, 15.02], [-3.64, 6.12, 15.34], [-3.67, 3.49, 16.21], [-3.67, 0.88, 17.1], [-1.82, 5.79, 17.37], [-1.8, 2.35, 18.47], [-3.63, 4.3, 18.83], [-3.59, 6.99, 19.69], [-7.29, 2.73, 6.67], [-5.47, 4.6, 7.07], [-5.47, 1.24, 7.99], [-0.0, 6.12, 8.32], [-0.0, 3.49, 9.27], [-7.29, 0.86, 10.06], [-5.47, 5.78, 10.43], [-5.47, 2.26, 11.51], [0.0, 4.36, 11.84], [0.0, 0.0, 12.71], [0.0, 2.63, 13.57], [-5.47, 4.7, 13.92], [-5.46, 1.22, 15.0], [-7.28, 6.12, 15.35], [-7.26, 3.5, 16.22], [-7.26, 0.88, 17.1], [-5.46, 5.78, 17.41], [-5.47, 2.34, 18.63], [-7.27, 4.36, 18.86], [-0.14, 7.0, 19.7], [-6.81, 5.33, 31.81], [-4.62, 4.63, 30.38], [-6.8, 5.33, 28.8], [-4.62, 4.63, 27.27], [-6.81, 5.35, 25.68], [-4.62, 4.64, 24.28], [-6.94, 5.39, 22.5], [-5.38, 4.92, 20.37], [-3.9, 6.73, 31.81], [-1.7, 6.03, 30.38], [-3.89, 6.73, 28.8], [-1.7, 6.03, 27.27], [-3.89, 6.75, 25.71], [-1.69, 6.01, 24.22], [-3.8, 6.52, 22.67], [-1.85, 5.04, 20.37], [-5.35, 2.54, 31.81], [-3.16, 1.84, 30.38], [-5.35, 2.54, 28.8], [-3.16, 1.84, 27.27], [-5.35, 2.52, 25.71], [-3.25, 1.83, 24.11], [-5.34, 2.89, 22.53], [-3.35, 2.44, 20.77], [-2.44, 3.94, 31.81], [-0.25, 3.24, 30.38], [-2.43, 3.93, 28.8], [-0.25, 3.24, 27.27], [-2.43, 3.91, 25.71], [-0.2, 3.21, 24.15], [-2.32, 3.89, 22.7], [-0.19, 2.79, 20.8], [-0.98, 1.14, 31.81], [-6.08, 0.44, 30.38], [-0.97, 1.14, 28.8], [-6.08, 0.44, 27.27], [-0.99, 1.15, 25.66], [-6.07, 0.48, 24.13], [-1.16, 1.07, 22.5], [-5.64, 0.69, 21.35]], "largest_force_eV_per_A": 0.016}, "notes_on_the_results": {"warnings": ["The joined cell has rearranged, moving an atom of Pd in MgPd by 1.3 Å, and another search could end elsewhere."]}, "run_times": ["structure search with the learned potential PET-MAD and D3 (80 atoms): 217 s on 16 vCPUs (AMD EPYC).", "r²SCAN+rVV10 relaxation of a slab in our DFT code, 7 runs (40 to 80 atoms): 26 to 200 s each on 16 vCPUs (AMD EPYC, Intel Xeon).", "r²SCAN+rVV10 single point of a slab in our DFT code, 7 runs (40 to 80 atoms): 58 to 382 s each on 16 vCPUs (AMD EPYC, Intel Xeon)."]}